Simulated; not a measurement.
{"formula": "Y5Cu2Au", "space_group": "I4/mcm", "property": "relaxed structure and formation energy", "method": {"name": "r²SCAN", "program": "our DFT code", "known_error": "On alloys and other crystals with few anions or none in our tests, it missed measured formation enthalpies by 0.05 eV per atom and volumes by 1.5% on average. Its competing phases and elements may have used any of our builds. Put on one zero, their energies agreed within 0.13 meV per atom in nine of ten, but about one magnetic run in fifty ended in another state."}, "notes": ["A learned potential took the relaxation's first steps, and DFT finished it. No distortion of lower symmetry was looked for, except any that an order of spins or orbitals brings, so the crystal may be unstable against one.", "The values with spin–orbit coupling rest on a further run, with no atom moved and the spins started along c. All the others leave it out. In our tests on six compounds, our DFT code and VASP differed by 0.01 eV per atom on average in the coupling's effect on the formation energy.", "The hull is built from a list of measured and predicted phases of these elements, in the same method. Most of those were relaxed by a learned potential and then loosely by DFT, which in a few left the potential's cell as it was.", "In our tests the cohesive energies of 22 transition metals missed by 0.4 eV per atom on average, and a compound carries its elements' errors in proportion.", "The states at the Fermi level are averaged over about 0.1 eV.", "A label such as Y1 counts that element's sites, in the structure's order.", "The formation energy is relative to hcp Y (ferromagnetic in r²SCAN, unlike the real metal; the moments lower that metal by about 40 meV per Y atom), fcc Cu and fcc Au.", "Our list of phases has no other structure of this formula, so none was compared."], "caution": "Some of these results are doubtful; see the notes after them.", "structure": {"cell": {"a": 7.157, "c": 15.392}, "sites": [["Y", "4c", 0, 0, 0], ["Y", "16l", 0.1711, 0.6711, 0.1482], ["Cu", "8h", 0.3796, 0.8796, 0], ["Au", "4a", 0, 0, 0.25]], "relaxed_in": "r²SCAN", "before_relaxation": {"source": "a calculated one from the Alexandria database", "space_group": "I4/mcm", "cell": {"a": 7.194, "c": 15.402}, "sites": [["Y", "4c", 0, 0, 0], ["Y", "16l", 0.17, 0.67, 0.1476], ["Cu", "8h", 0.3772, 0.8772, 0], ["Au", "4a", 0, 0, 0.25]]}}, "values": {"formation_energy_eV_per_atom": -0.339, "energy_above_hull_meV_per_atom": 48, "cohesive_energy_eV_per_atom": 4.32, "band_gap_eV": 0.0, "states_at_fermi_level_per_eV_per_atom": 1.05, "unenhanced_sommerfeld_coefficient_mJ_per_K2_per_mol_of_atoms": 2.47, "density_g_per_cm3": 6.47, "volume_Å3_per_atom": 24.64, "magnetic_order": "ferromagnetic", "kind_of_order_is_decided_in_this_method": false, "net_moment_μB_per_formula_unit": 1.54, "formation_energy_with_spin_orbit_eV_per_atom": -0.354, "band_gap_with_spin_orbit_eV": 0.0, "states_at_fermi_level_with_spin_orbit_per_eV_per_atom": 1.03, "dimensions_of_bonding": 3, "is_polar": false, "nearest_neighbours_Å": {"Cu–Cu": 2.44, "Y–Cu": 2.85, "Y–Au": 3.08}, "neighbours": {"Y1": "4 Cu at 2.85 Å and 8 Y at 3.50 Å", "Y2": "2 Au at 3.08 Å, 3 Cu at 3.11 Å and 10 Y at 3.46 to 3.98 Å", "Cu": "1 Cu at 2.44 Å and 8 Y (2 at 2.85 and 6 at 3.11 Å)", "Au": "8 Y at 3.08 Å [square antiprism]"}, "lowest_mixture_of_other_formulas": [{"formula": "YCu", "space_group": "Pnma", "share_of_atoms": 0.5, "formation_energy_eV_per_atom": -0.242, "structure_is_from": "the Materials Project"}, {"formula": "Y2Au", "space_group": "Pnma", "share_of_atoms": 0.375, "formation_energy_eV_per_atom": -0.709, "structure_is_from": "the Materials Project"}, {"formula": "Y", "share_of_atoms": 0.125}], "energy_above_that_mixture_meV_per_atom": 48}, "notes_on_the_results": {"notes": ["The magnetic order is undecided, since the lowest states are too close to rank with confidence. DFT often gives a metal weak moments that the real one lacks, so this one's may not be real."]}, "run_times": {"relaxation_and_ground_state": ["The learned potential PET-MAD, first guess at the structure, which DFT may not use (16 atoms): 16 s on 4 vCPUs (AMD EPYC).", "Our DFT code, r²SCAN single point, 5 runs (16 atoms): from 11 s (75 k-points, light settings) to 33 s (75 k-points, spin-polarised, light settings) on 4 vCPUs (AMD EPYC), summing to 2.1 min.", "Our DFT code, r²SCAN single point, 6 runs (spin-polarised): from 13 s to 44 s (both of those: 16 atoms, 75 k-points, light settings) on 16 vCPUs, summing to 2.5 min.", "Our DFT code, r²SCAN relaxation, 2 runs (16 atoms): 7 s (147 k-points, 4 steps) and 40 s (5×5×5 k-mesh, spin-polarised, 5 steps) on 16 vCPUs.", "Our DFT code, r²SCAN single point with band energies (16 atoms, 245 k-points, bands at 70 k-points, spin-polarised): 55 s on 16 vCPUs (AMD EPYC).", "Our DFT code, r²SCAN single point with density of states (16 atoms, 75 k-points, 600-point k-mesh for the density of states, spin-polarised): 26 s on 16 vCPUs (AMD EPYC).", "Our DFT code, r²SCAN+SOC single point with density of states (16 atoms, 75 k-points, 600-point k-mesh for the density of states): 91 s on 16 vCPUs (AMD EPYC).", "Together these used 1.8 vCPU-hours."]}}